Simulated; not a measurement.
{"formula": "La2MgO2Se2", "space_group": "P-4m2", "property": "electronic permittivity and Born charges", "method": {"name": "HSE06 perturbation theory, with the ions held, on the structure from r²SCAN", "program": "dft", "known_error": "In our tests of HSE06 on 19 crystals without moments, the electronic permittivity was typically 2% from the measured one, and at worst 35% too low."}, "notes": ["The indices and the reflectance, at normal incidence, hold well below the gap and above the vibrations, and the polarisability is by Clausius and Mossotti's relation. A single permittivity is a mean over directions, and the single index and the reflectance follow from the mean electronic permittivity. The principal indices are listed lowest first, and the birefringence is their spread.", "Tensors have x along a and y in the plane of a and b, and a Born tensor is that of the atom at its site's listed position, with a row for each direction of the field. An element's sites are numbered in the structure's order.", "The structure's stability wasn't tested in HSE06.", "The remaining notes are on the crystal's structure and ground state.", "The gap in r²SCAN is typically 20 to 30% too narrow, by our tests."], "caution": "Some of these results are doubtful; see the notes after them.", "structure": {"cell": {"a": 4.05, "c": 9.328}, "sites": [["La", "2g", 0, 0.5, 0.3675], ["Mg", "1a", 0, 0, 0], ["O", "1c", 0.5, 0.5, 0.5], ["O", "1d", 0, 0, 0.5], ["Se", "2g", 0, 0.5, 0.825]], "relaxed_in": "r²SCAN", "starting_structure": "a calculated one, made by putting other elements into a structure from the Materials Project or the Crystallography Open Database and relaxing it with the learned potential PET-OMat"}, "values": {"electronic_permittivity": 5.04, "refractive_index": 2.25, "principal_refractive_indices": [2.192, 2.271, 2.271], "birefringence": 0.079, "reflectance_below_the_gap": 0.147, "electronic_polarisability_Å3_per_formula_unit": 21.0, "electronic_permittivity_tensor": [[5.16, 0, 0], [0, 5.16, 0], [0, 0, 4.8]], "born_charges_e": [{"site": "La", "mean": 4.24, "tensor": [[4.49, 0, 0], [0, 4.37, 0], [0, 0, 3.85]]}, {"site": "Mg", "mean": 1.97, "tensor": [[1.92, 0, 0], [0, 1.92, 0], [0, 0, 2.09]]}, {"site": "O1", "mean": -2.95, "tensor": [[-3.02, 0, 0], [0, -3.02, 0], [0, 0, -2.82]]}, {"site": "O2", "mean": -2.95, "tensor": [[-3.01, 0, 0], [0, -3.01, 0], [0, 0, -2.82]]}, {"site": "Se", "mean": -2.27, "tensor": [[-1.8, 0, 0], [0, -2.94, 0], [0, 0, -2.08]]}]}, "ground_state": {"method": "r²SCAN", "program": "dft", "energy_above_hull_meV_per_atom": 53, "magnetic_order": "none"}, "notes_on_the_results": {"notes": ["Those differ slightly, which adds to the error of any difference between the runs, and can by itself fail a check.", "The field's first k-mesh was too coarse, so HSE06's response is from a finer one."]}, "run_times": {"this_property": ["HSE06 single point (7 atoms, 16 k-points): 7 s on 16 vCPUs (AMD EPYC).", "HSE06 DFPT permittivity and Born charges with their ground state (7 atoms, 16 k-points): 2.0 min on 16 vCPUs (AMD EPYC).", "HSE06 DFPT permittivity and Born charges with their ground state (7 atoms, 64 k-points, further k-points of its own for the field's response): 53 s on 16 vCPUs (AMD EPYC).", "Together these used 49 vCPU-minutes."]}}